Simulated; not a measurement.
{"formula": "Zn3BeS4", "space_group": "I-42m", "property": "barrier to an atom's migration", "of": {"atom": "S", "mechanism": "interstitial", "path": "the easiest"}, "method": {"name": "HSE06 in a supercell, on paths from nudged elastic bands in the learned potential PET-MAD", "program": "The DFT code, with UPET 0.3.1 and ASE 3.30 for the paths", "known_error": "In our tests on 21 barriers of charged defects in insulators, nearly all of them vacancies, HSE06 missed the measured one by 0.16 eV on average and was too low in 17, where r²SCAN missed by 0.13 eV; none of those defects was neutral."}, "notes": ["The barrier is the least energy, above the lowest form of one isolated interstitial, at which the hops that were found join into an endless path. The energy to make the interstitial, its binding to other defects, and zero-point motion are left out.", "The supercell has 64 atoms and repeats every 10.5 Å, with the crystal's lattice held. The supercell is neutral, but its interstitial may pass charge to the crystal's bands, and a real one may be charged. The lattice is r²SCAN's, and HSE06's own could give another barrier.", "The potential's own figures, the hops' lengths and the size corrections come from structures that the learned potential PET-MAD relaxed and DFT didn't. The potential was trained on r²SCAN.", "Each energy has its own size correction, for the strain between the defect and its periodic copies, which the potential finds in a cell of 320 atoms.", "HSE06 samples the supercell's whole zone with one special k-point.", "The limiting hop is that of DFT's path, and needn't be the one that sets the potential's own barrier.", "For such a defect a potential can be much farther from DFT than for a simple ion in a salt.", "The search follows a limited number of forms and hops, and can miss a lower path.", "Fixed settings of the search for hops, unless a run says otherwise: BFGS relaxes the defect's forms to 0.015 eV/Å or for 150 steps, whichever comes first. Each hop is first relaxed halfway along, in up to 5 of the roomiest ways past the atoms in between. Only hops that may bear on a barrier, and a few more, get a band, by one of those ways. Another way gets one only if its middle lies below that band's top, so a lower way can be missed. A band starts with 5 to 9 images between its ends, and has springs of 1 eV/Å² and the improved tangent. FIRE moves it to 0.3 eV/Å or for 25 steps, and then, with its top image climbing and looser limits for the others, to 0.04 eV/Å or for 80 steps. A band that passes a resting place is split there. A top image that hasn't settled is then moved on its own, by BFGS. A hop is given up if its ends relax to other places, if over 0.12 eV/Å is left on its top image, or if an atom jumps over 2.2 Å between images. In a larger cell BFGS relaxes each form and saddle to 0.01 eV/Å or for 110 steps, with a saddle kept from moving along its unstable mode, or along its band if none is found. It counts as lost there if its fastest atom's distance to one of its 4 nearest neighbours changes by over 0.3 Å. Any band still running 120 minutes into the search is stopped, and so is any relaxation at 180 minutes.", "Fixed settings of the denser bands in PET-MAD: up to 12 hops that still have no saddle, and may decide the easiest path or the barrier that was asked for, get such bands from two starts, and keep the lower. Those have 7 to 35 images between their ends, whatever number the run has set, and springs of 5 eV/Å². FIRE moves them whole for up to 250 steps, and only then do their top images climb, by BFGS. They are given up 220 minutes into the search, and in this potential the search's other two limits on time are 180 minutes longer than usual.", "Fixed settings of DFT's correction of a hop: it takes up to 10 quasi-Newton steps, which start from the potential's force constants and move no atom over 0.2 Å. They end once the next is predicted to change the energy by under 0.02 eV, or 0.06 after the last that is allowed, and that change is added. A saddle whose first forces reach 0.15 eV/Å (rms) is also tested by a step off it, if any step is left. HSE06 takes its own such steps after the semilocal functional's, from that one's geometry and force constants wherever it has settled the cell.", "The remaining notes are on the crystal's structure and ground state.", "The gap in r²SCAN is typically 20 to 30% too narrow, by our tests."], "values": {"barrier_eV": 0.4, "path_crosses_the_crystal": "in the ab plane", "hops_calculated_in_DFT": [{"between": "form C and form C", "atoms_move_by_Å": [2.2, 1.0, 1.0], "saddle_above_the_lowest_form_eV": 0.38}, {"between": "form A and form A", "atoms_move_by_Å": [1.36, 1.1, 1.1], "saddle_above_the_lowest_form_eV": 0.4}], "energy_above_the_lowest_form_eV": {"form A": 0.0, "form B": 0.03}, "neighbours_of_the_atom_that_moves_farthest": {"at_the_limiting_saddle": "1 Be at 1.92 Å and 2 S at 2.29 Å", "nearest_other_atom_there": "Zn at 3.01 Å", "nearest_Be_there_had_they_not_moved": "1.44 Å"}, "size_correction_in_the_barrier_eV": -0.04, "by_the_learned_potential_alone": {"barrier_eV": 0.42, "energies_along_the_limiting_hop_without_size_correction_eV": [0.0, 0.05, 0.29, 0.41, 0.31, 0.07, 0.01], "limiting_hop_bows_by_Å": 0.1}}, "structure": {"cell": {"a": 5.262, "c": 10.485}, "sites": [["Zn", "2a", 0, 0, 0], ["Zn", "4d", 0, 0.5, 0.25], ["Be", "2b", 0, 0, 0.5], ["S", "8i", 0.2329, 0.2329, 0.382]], "relaxed_in": "r²SCAN", "starting_structure": "a calculated one from the Alexandria database"}, "ground_state": {"method": "r²SCAN", "program": "dft", "energy_above_hull_meV_per_atom": 12, "magnetic_order": "none"}, "notes_on_the_results": {"notes": ["As the potential relaxes it, without DFT, the interstitial can rest in several forms. Form A is a pair of S atoms 2.10 Å apart, in place of one on a site of S. Form B, which is 0.13 eV higher, is a pair of S atoms 2.09 Å apart, in place of one on a site of S. Form C, which is 0.24 eV higher, is a pair of S atoms 2.02 Å apart, in place of one on a site of S. Form D, which is 0.24 eV higher, is a pair of S atoms 2.03 Å apart, in place of one on a site of S.", "The path also needs 1 other kind of hop, with a lower saddle, which this calculation left to the potential.", "For comparison, r²SCAN by the DFT code puts the limiting saddle 0.29 eV above the same form of the interstitial, with the same correction for the cell's size, where HSE06 has 0.40. r²SCAN's forces were already small for the interstitial and the saddle, which it left as the potential had relaxed them.", "The interstitial and the saddle were both started with a spin, and ended with none.", "On the interstitial as the potential had relaxed it, HSE06 found forces of 0.15 eV/Å (rms), and took 1 step, which moved atoms by up to 0.07 Å. On the saddle as the potential had relaxed it, HSE06 found forces of 0.14 eV/Å (rms), and took 1 step, which moved atoms by up to 0.05 Å.", "Of 40 candidate hops, the potential has a finished band for 29. The search dropped 8 of the 40 beforehand, for lying over about 5 eV halfway or for sliding to another resting place. With no correction for the cell's size, it has the limiting hop's top at 0.41 eV. The lowest hops that this calculation left to the potential are one from form A to form C, of 1.03 Å, with its top at 0.23 eV; one from form A to form B, of 1.54 Å, at 0.29 eV; one from form D to form D, of 0.81 Å along ⟨110⟩, at 0.31 eV. Those with no finished band include one from form B to form C, in which 3 atoms move, by 2.29, 1.01 and 1.00 Å, whose roughly relaxed middle lies at 0.74 eV.", "HSE06's barrier was sought only for the easiest path. In the semilocal functional, the easiest path takes 0.32 eV, and joining hops into one network in all three directions takes 0.59 eV, by a calculation that rests partly on structures which only the potential relaxed.", "In the supercell the potential has 0.42 eV for the saddle that limits its own easiest path, and on the same structures, with no atom moved, a second potential, PET-OMat, has 0.34 eV."]}, "run_times": {"this_property": ["HSE06 single point, 9 runs: from 7 s (8 atoms, 3×3×3 k-mesh) to 86 s (65 atoms, 1 k-point, spin-polarised) on 16 vCPUs (AMD EPYC), summing to 10 min.", "r²SCAN single point, 5 runs: from 5 s (8 atoms, 3×3×3 k-mesh) to 42 s (65 atoms, 1 k-point, spin-polarised) on 4 vCPUs (AMD EPYC), summing to 2.5 min.", "The learned potential PET-MAD, relaxations and nudged elastic bands for an interstitial's hops, then single points of the smaller cell in PET-OMat (65 atoms, at least 29 paths, minima and saddles relaxed again with 321 atoms): 43 min on 16 vCPUs (AMD EPYC).", "The learned potential PET-MAD, finite-difference Hessian to precondition DFT's steps, 4 runs (65 atoms): 34 to 36 s each on 4 vCPUs (Intel Xeon), summing to 2.4 min.", "Together these used 14 vCPU-hours."]}}